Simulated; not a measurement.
{"formula": "C7H8OS2", "space_group": "Pca2_1", "property": "spin–orbit splittings at the band edges", "method": {"name": "r²SCAN with spin–orbit coupling", "program": "dft", "known_error": "In our tests on 11 semiconductors with no atom heavier than tellurium, r²SCAN's split-off energies were typically 5% under the measured ones (in Carrier and Wei, arXiv:cond-mat/0403409), while its gaps are usually too narrow, and its spin splittings have had only one test against measurement (Sakano et al., arXiv:1205.3005)."}, "notes": ["The bands, and so the gap, were made self-consistent with spin–orbit coupling, with no atom moved.", "The remaining notes are on the crystal's structure and ground state.", "In a crystal of molecules, the gap in r²SCAN+rVV10 was typically 35 to 45% narrower than by G₀W₀ in our tests."], "structure": {"cell": {"a": 10.803, "b": 6.407, "c": 10.273}, "sites": [["C", "4a", 0.0429, 0.2182, 0], ["C", "4a", 0.0633, 0.2375, 0.1465], ["C", "4a", 0.1062, 0.3824, 0.9209], ["C", "4a", 0.1864, 0.1426, 0.1839], ["C", "4a", 0.185, 0.363, 0.5264], ["C", "4a", 0.1983, 0.2327, 0.6283], ["C", "4a", 0.224, 0.4454, 0.9367], ["H", "4a", -0.0104, 0.1559, 0.1987], ["H", "4a", 0.0558, 0.7849, 0.4773], ["H", "4a", 0.0516, 0.452, 0.8438], ["H", "4a", 0.0611, 0.4022, 0.1746], ["H", "4a", 0.0902, 0.4097, 0.5062], ["H", "4a", 0.1138, 0.187, 0.6779], ["H", "4a", 0.1953, 0.1276, 0.2898], ["H", "4a", 0.2588, 0.5626, 0.8693], ["O", "4a", 0.0949, 0.7551, 0.2161], ["S", "4a", 0.1012, 0.9568, 0.9513], ["S", "4a", 0.1845, 0.867, 0.1308]], "relaxed_in": "r²SCAN+rVV10", "starting_structure": "a measured one from the Crystallography Open Database"}, "values": {"r²SCAN_gap_without_the_coupling_eV": 2.83, "r²SCAN_gap_with_the_coupling_eV": 2.83, "valence_top_at": "Γ", "conduction_bottom_at": "Γ", "valence_spin_splitting_meV": 0, "valence_spin_splitting_coefficient_α_eV_Å": "under 0.05", "conduction_spin_splitting_meV": 0, "conduction_spin_splitting_coefficient_α_eV_Å": "under 0.05"}, "ground_state": {"method": "r²SCAN+rVV10", "program": "dft", "energy_above_hull_meV_per_atom": 221, "magnetic_order": "none"}, "notes_on_the_results": {"notes": ["Without the coupling, neither edge is a threefold level that lies clear of the other bands, so no split-off energy is given.", "Spins at the valence edge: the band's two branches lie within 1 meV of each other. Near Γ they have no splitting that is linear in k, or one with a coefficient under 0.05 eV Å.", "Spins at the conduction edge: the band's two branches lie within 1 meV of each other. Near Γ they have no splitting that is linear in k, or one with a coefficient under 0.05 eV Å.", "The remaining notes are on the crystal's structure and ground state.", "Its volume ends 6% smaller than in the measured structure from which it began. The calculation leaves out thermal and zero-point expansion."]}, "run_times": {"this_property": ["r²SCAN single point, 2 runs (72 atoms): 16 s (54 k-points) and 19 s (16 k-points) on 16 vCPUs.", "r²SCAN single point with band energies, 2 runs (72 atoms, 16 k-points): 10 s (bands at 4 k-points) and 40 s (bands at 47 k-points) on 16 vCPUs.", "r²SCAN+SOC single point with band energies (72 atoms, 16 k-points, with a search for the band edges over many further k-points): 5.4 min on 16 vCPUs (Intel Xeon).", "Together these used 1.8 vCPU-hours."]}}